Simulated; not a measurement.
{"formula": "FrSnS3", "space_group": "P-1", "property": "spin–orbit splittings at the band edges", "method": {"name": "r²SCAN with spin–orbit coupling", "program": "dft", "known_error": "In our tests on 11 semiconductors with no atom heavier than tellurium, r²SCAN's split-off energies were typically 5% under the measured ones (in Carrier and Wei, arXiv:cond-mat/0403409), while its gaps are usually too narrow, and its spin splittings have had only one test against measurement (Sakano et al., arXiv:1205.3005)."}, "notes": ["The bands, and so the gap, were made self-consistent with spin–orbit coupling, with no atom moved.", "The crystal has an inversion, which with time reversal keeps every level twofold, so no band's spins are split.", "Coordinates of k are in the reciprocal axes of the conventional cell.", "The remaining notes are on the crystal's structure and ground state.", "Nearly all the compounds of Fr from which the hull is built are copies of like elements' compounds, so a missing competing phase is likelier than usual.", "The gap in r²SCAN+rVV10 is typically 20 to 30% too narrow, by our tests."], "values": {"r²SCAN_gap_without_the_coupling_eV": 2.06, "r²SCAN_gap_with_the_coupling_eV": 2.06, "valence_top_at": "zone-boundary point k = (0, 0, 0.5)", "conduction_bottom_at": "zone-boundary point k = (0, 0.5, 0)", "valence_spin_splitting_meV": 0, "valence_spin_splitting_coefficient_α_eV_Å": 0, "conduction_spin_splitting_meV": 0, "conduction_spin_splitting_coefficient_α_eV_Å": 0}, "structure": {"cell": {"a": 6.831, "b": 7.164, "c": 7.698, "alpha": 93.82, "beta": 115.42, "gamma": 109.34}, "sites": [["Fr", "2i", 0.2316, 0.179, 0.3724], ["Sn", "2i", 0.2238, 0.5148, 0.9263], ["S", "2i", 0.1685, 0.6063, 0.6054], ["S", "2i", 0.2159, 0.6964, 0.1998], ["S", "2i", 0.344, 0.2312, 0.9495]], "relaxed_in": "r²SCAN+rVV10", "starting_structure": "a guess, made by putting other elements into another crystal's structure, with its cell estimated from like compounds, by learned potentials and a fit to DFT's volumes"}, "ground_state": {"method": "r²SCAN+rVV10", "program": "dft", "energy_above_hull_meV_per_atom": 0, "magnetic_order": "none"}, "notes_on_the_results": {"notes": ["Without the coupling, neither edge is a threefold level that lies clear of the other bands, so no split-off energy is given."]}, "run_times": {"this_property": ["r²SCAN single point (10 atoms, 36 k-points): 20 s on 4 vCPUs (Intel Xeon).", "r²SCAN single point (10 atoms, 144 k-points): 13 s on 16 vCPUs (Intel Xeon).", "r²SCAN single point with band energies, 2 runs (10 atoms, 36 k-points): 8 s (bands at 53 k-points) and 16 s (bands at 125 k-points) on 16 vCPUs (Intel Xeon).", "r²SCAN single point with band energies (10 atoms, 36 k-points, bands at 15 k-points): 16 s on 4 vCPUs (Intel Xeon).", "r²SCAN+SOC single point with band energies (10 atoms, 36 k-points, with a search for the band edges over many further k-points): 7.1 min on 16 vCPUs (Intel Xeon).", "Together these used 2.1 vCPU-hours."]}}